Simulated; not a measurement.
{"material": "Pbcn W₂C(111) on I4₁/amd MoB(001)", "family": "joints between two conductors", "design": {"substrate": "MoB", "film": "W2C", "fit": 1}, "method": "One abrupt interface between two stoichiometric slabs in vacuum, at 0 K, with the film strained to the substrate. Indices are on the axes of each space group's standard setting. Each crystal was relaxed beforehand in r²SCAN+rVV10 in VASP. The learned potential PET-MAD ranked its faces and endings, and with D3 chose the arrangement, and but for magnetic metals and some other magnets set the film's thinning and inner displacements and each slab's far face, which DFT holds as they are. r²SCAN+rVV10 in our DFT code (PAW, 480 eV, dipole correction) relaxed up to 6 Å on each side of the interface, and the same atoms of each slab alone, for up to three pairs of endings. The values are those of the pair with the highest work of separation less the cost of its two cuts, which is the potential's less what the bare slabs gain in DFT.", "check_against_measurements": {"summary": "The works were compared with published values for 30 pairs. The 6 pairs of solid elements, whose values rest on estimated surface energies, were 0.27 J/m² off (root mean square), but the 24 of a metal on a carbide, nitride or boride, mostly measured as liquid drops and then raised by 28% (the median by which the solid metals' calculated surface energies exceed their liquids' measured surface tensions), were 1.3 J/m² too high on average, and their differences hardly beat predicting none (1.15 against 1.26 J/m²). The work functions of 41 faces, nearly all of elements, were 0.31 eV off, and 0.11 eV too low on average. Works between other compounds, and the distance, are unchecked. About a fifth of the library was added after this comparison: most of its magnets, ordered alloys and semimetals, every crystal of over 24 atoms, and those with Pr, Nd or a noble gas.", "properties": {"work of separation": {"bar": "missed, with an error in a change of 1.18 J/m², against a bar of 0.45 and 1.44 for predicting no change", "least_change_taken_as_resolved": "1.45 J/m²"}, "contact potential": {"bar": "missed, with an error in a change of 0.41 eV, against a bar of 0.30 and 0.82 for predicting no change", "least_change_taken_as_resolved": "0.45 eV"}}}, "warnings": ["Nothing tests how far the two crystals would react in time, or whether this interface could be grown. Other faces, endings or oxygen contents can give very different values."], "substrate": {"formula": "MoB", "space_group": "I4_1/amd", "lattice_lengths_A": [3.115, 3.115, 16.951], "face": "(001)", "cells_in_the_ending": 1, "outer_planes_before_relaxing": "B, Mo at 0.7 Å, Mo at 2.5 Å", "on_the_relaxed_bare_face": "each element's outermost atom lies at a depth of 0.0 Å for B and 0.4 Å for Mo", "bare_work_function_eV": 4.66}, "film": {"formula": "W2C", "space_group": "Pbcn", "lattice_lengths_A": [4.705, 6.063, 5.194], "face": "(111)", "cells_in_the_ending": 1, "outer_planes_before_relaxing": "W₂, W₂ at 0.9 Å, WC₂ at 1.3 Å, WC₂ at 1.9 Å", "on_the_relaxed_bare_face": "each element's outermost atom lies at a depth of 0.0 Å for W and 0.8 Å for C", "note": "The lattice lengths are the unstrained crystal's, and the bare levels the strained film's.", "bare_work_function_eV": 4.44}, "fit": "2 cells of W₂C(111) on 10 of MoB(001), with [10-1] along [2-10], in 97.0 Å² and 216 atoms; the film is strained by +2.0% and −2.9% in the plane and +0.7% along its normal", "values": {"work_of_separation_J_per_m2": 4.35, "shortest_distance_across_A": 2.07, "contact_potential_eV": -0.22}, "standard_errors": {}, "definitions": {"work_of_separation_J_per_m2": "The energy to part the interface into two relaxed slabs, with the film still strained.", "shortest_distance_across_A": "The shortest distance between an atom of the substrate and one of the film.", "contact_potential_eV": "The film's work function less the substrate's, on the bare faces that join."}, "search": ["the learned potential PET-MAD, with D3's dispersion, relaxed 48 placings of 3 pairs of endings, and has a work of separation of 4.53 J/m² for this one", "MoB ends, before relaxing and in one cell of its face, in B, Mo at 0.7 Å, Mo at 2.5 Å", "W₂C ends, before relaxing and in one cell of its face, in W₂, W₂ at 0.9 Å, WC₂ at 1.3 Å, WC₂ at 1.9 Å"], "other_endings": ["in the same DFT with W₂C ending in W, W₂ at 0.7 Å, WC₂ at 1.1 Å, WC₂ at 1.7 Å (the cut goes through a plane of W₂, and leaves it partly filled, with W), which ranks 0.46 J/m² behind: contact potential −0.42 eV and work of separation 3.82 J/m², with a bare work function of 4.24 eV for W₂C and W–B nearest across (its joined cell's furthest atom, of Mo, moved 0.74 Å)", "in the same DFT with W₂C ending in W₂, WC₂ at 0.5 Å, WC₂ at 1.2 Å, W₂ at 1.6 Å, which ranks 0.67 J/m² behind: contact potential −0.32 eV and work of separation 3.68 J/m², with a bare work function of 4.34 eV for W₂C and C–B nearest across (its joined cell's furthest atom, of B, moved 0.50 Å)"], "bonding": "shortest distance across 2.07 Å (W–B, the film's atom first); contacts within 1.17 times their covalent radii and 0.7 Å of both atoms' shortest: W–B 13.4 per nm² at 2.07–2.70 Å, C–Mo 1.0 per nm² at 2.22 Å, W–Mo 11.3 per nm² at 2.50–3.27 Å", "structure": {"cell_A": [[3.115, 6.23, 0.0], [-12.46, 6.23, 0.0], [0.0, 0.0, 38.4]], "symbols": "B Mo Mo B B Mo Mo B B Mo Mo B B Mo Mo B B Mo Mo B B Mo Mo B B Mo Mo B B Mo Mo B B Mo Mo B B Mo Mo B B Mo Mo B B Mo Mo B B Mo Mo B B Mo Mo B B Mo Mo B B Mo Mo B B Mo Mo B B Mo Mo B B Mo Mo B B Mo Mo B B Mo Mo B B Mo Mo B B Mo Mo B B Mo Mo B B Mo Mo B B Mo Mo B B Mo Mo B B Mo Mo B B Mo Mo B B Mo Mo B W W C C W W C C W W W W W W C C W W C C W W W W W W C C W W C C W W W W W W C C W W C C W W W W W W C C W W C C W W W W W W C C W W C C W W W W W W C C W W C C W W W W W W C C W W C C W W W W", "substrate_atoms": 120, "positions_from_the_learned_potential_A": [[-7.79, 6.23, 7.27], [-6.23, 7.79, 7.6], [-7.79, 6.23, 9.5], [-6.23, 7.79, 10.13], [-7.79, 7.79, 11.21], [-6.23, 9.35, 11.9], [-7.79, 7.79, 13.66], [-6.21, 9.35, 14.38], [-9.37, 7.77, 15.43], [-7.8, 9.34, 16.02], [-9.38, 7.74, 18.05], [-7.81, 9.35, 18.08], [-7.79, 9.35, 7.27], [-9.35, 4.67, 7.6], [-7.79, 9.34, 9.5], [-6.23, 10.9, 10.13], [-7.79, 10.9, 11.21], [-9.35, 6.23, 11.9], [-7.78, 10.91, 13.67], [-9.37, 6.22, 14.39], [-9.34, 10.9, 15.4], [-10.92, 6.2, 16.16], [-9.35, 10.85, 18.24], [-10.95, 6.24, 18.59], [-4.67, 3.12, 7.27], [-3.12, 4.67, 7.6], [-4.67, 3.11, 9.5], [-3.12, 4.67, 10.13], [-4.67, 4.67, 11.21], [-3.12, 6.23, 11.9], [-4.67, 4.67, 13.7], [-3.13, 6.23, 14.39], [-6.21, 4.69, 15.45], [-4.66, 6.26, 16.14], [-6.19, 4.69, 18.11], [-4.62, 6.27, 18.41], [-4.67, 6.23, 7.27], [-3.12, 7.79, 7.6], [-4.67, 6.23, 9.5], [-3.12, 7.79, 10.13], [-4.67, 7.79, 11.21], [-6.23, 3.12, 11.9], [-4.67, 7.79, 13.67], [-6.22, 3.12, 14.4], [-6.21, 7.8, 15.42], [-4.64, 9.35, 16.12], [-6.21, 7.77, 18.05], [-4.67, 9.34, 18.32], [-4.67, 9.35, 7.27], [-6.23, 4.67, 7.6], [-4.67, 9.34, 9.5], [-6.23, 4.67, 10.13], [-7.79, 4.67, 11.21], [-6.23, 6.23, 11.9], [-7.78, 4.67, 13.68], [-6.21, 6.24, 14.38], [-6.23, 10.89, 15.43], [-7.79, 6.24, 16.03], [-6.23, 10.88, 18.09], [-7.8, 6.2, 18.1], [-1.56, 3.12, 7.27], [-0.0, 4.67, 7.6], [-1.56, 3.11, 9.5], [-0.0, 4.67, 10.13], [-1.56, 4.67, 11.21], [-0.0, 6.23, 11.9], [-1.57, 4.67, 13.7], [-0.0, 6.23, 14.4], [-3.15, 4.66, 15.47], [-1.6, 6.24, 16.1], [-3.12, 4.74, 17.98], [-1.51, 6.21, 18.41], [-1.56, 6.23, 7.27], [-3.12, 1.56, 7.6], [-1.56, 6.23, 9.5], [-0.0, 7.79, 10.13], [-1.56, 7.79, 11.21], [-3.12, 3.12, 11.9], [-1.56, 7.79, 13.68], [-3.13, 3.11, 14.41], [-3.12, 7.8, 15.36], [-4.69, 3.09, 16.16], [-3.09, 7.85, 18.67], [-4.66, 3.24, 18.64], [-10.9, 6.23, 7.27], [-9.35, 7.79, 7.6], [-10.9, 6.23, 9.5], [-9.35, 7.79, 10.13], [-10.9, 7.79, 11.21], [-9.35, 9.35, 11.9], [-10.91, 7.79, 13.7], [-9.37, 9.34, 14.37], [0.02, 1.56, 15.45], [-10.88, 9.35, 16.16], [0.03, 1.58, 17.96], [1.49, 3.14, 18.68], [1.56, 3.12, 7.27], [-9.35, 10.9, 7.6], [1.56, 3.11, 9.5], [-9.35, 10.9, 10.13], [1.56, 4.67, 11.21], [-0.0, 0.0, 11.9], [1.56, 4.67, 13.69], [-12.45, 6.23, 14.4], [-0.0, 4.68, 15.42], [1.6, 6.2, 16.11], [-0.01, 4.66, 17.87], [1.62, 6.26, 18.42], [1.56, 6.23, 7.27], [-0.0, 1.56, 7.6], [1.56, 6.23, 9.5], [-0.0, 1.56, 10.13], [-1.56, 1.56, 11.21], [-0.0, 3.12, 11.9], [-1.55, 1.55, 13.7], [0.01, 3.12, 14.41], [-0.01, 7.78, 15.39], [-1.56, 3.11, 16.11], [-0.02, 7.72, 17.79], [-1.58, 3.13, 18.45], [-8.11, 8.98, 31.04], [-8.83, 11.97, 30.83], [-7.37, 7.05, 30.98], [-9.85, 10.18, 31.13], [-10.84, 8.46, 30.44], [-6.83, 5.14, 30.32], [-10.16, 6.44, 30.25], [-4.81, 9.59, 30.3], [-5.73, 7.76, 29.89], [-6.48, 10.68, 29.7], [-8.57, 7.15, 29.17], [-9.24, 10.11, 28.9], [-11.3, 6.57, 28.3], [-4.22, 9.47, 28.09], [-7.56, 10.81, 27.89], [-5.28, 7.68, 27.86], [-6.31, 5.87, 27.66], [-6.96, 8.87, 27.33], [-10.33, 10.16, 27.07], [-7.99, 7.06, 27.11], [-9.01, 5.25, 26.85], [-9.7, 8.17, 26.63], [-8.66, 10.91, 26.08], [-4.69, 7.53, 25.85], [-6.76, 4.02, 25.28], [-7.44, 6.94, 25.07], [-10.83, 8.27, 24.85], [-8.49, 5.15, 24.81], [-6.39, 9.56, 24.61], [-10.18, 6.33, 24.29], [-5.72, 7.61, 24.06], [-8.08, 10.74, 24.07], [-9.14, 8.94, 23.85], [2.66, 5.64, 23.53], [0.54, 2.24, 23.05], [-7.89, 4.94, 22.8], [-6.87, 7.71, 22.34], [-7.53, 10.69, 22.05], [-6.22, 5.7, 21.78], [-8.64, 8.85, 21.9], [-9.73, 7.03, 21.52], [-10.23, 10.01, 21.1], [-9.1, 5.1, 20.9], [-11.34, 8.18, 21.06], [0.04, 0.27, 20.49], [-5.24, 9.38, 20.45], [-7.48, 6.03, 20.17], [-7.8, 8.76, 20.06], [-3.43, 2.75, 31.04], [-4.16, 5.74, 30.83], [0.42, 7.05, 30.98], [-5.18, 3.95, 31.13], [-3.05, 8.46, 30.44], [0.96, 5.14, 30.32], [-2.38, 6.44, 30.25], [-0.14, 3.36, 30.3], [-1.06, 1.53, 29.89], [-1.8, 4.45, 29.7], [-0.78, 7.15, 29.17], [-4.56, 3.88, 28.9], [-3.51, 6.57, 28.3], [0.46, 3.24, 28.09], [-2.89, 4.58, 27.89], [-0.6, 1.45, 27.86], [1.47, 5.87, 27.66], [-2.29, 2.64, 27.33], [-5.65, 3.93, 27.07], [-0.2, 7.06, 27.11], [-1.22, 5.25, 26.85], [-1.91, 8.17, 26.63], [-3.99, 4.68, 26.08], [-0.02, 1.3, 25.85], [1.04, 4.05, 25.3], [0.35, 6.95, 25.07], [-3.06, 8.27, 24.82], [-0.7, 5.17, 24.82], [-1.73, 3.35, 24.62], [-2.4, 6.33, 24.28], [-1.07, 1.39, 24.06], [-3.41, 4.51, 24.07], [-4.48, 2.71, 23.84], [-5.14, 5.62, 23.56], [-4.13, 8.39, 22.94], [-0.04, 4.97, 22.82], [-2.18, 1.5, 22.3], [-2.87, 4.48, 22.05], [1.61, 5.76, 21.71], [-3.96, 2.64, 21.88], [-1.9, 7.04, 21.57], [-5.61, 3.72, 21.12], [-1.25, 5.08, 21.06], [-3.54, 8.12, 20.81], [-4.59, 6.33, 20.63], [-0.4, 3.2, 20.39], [0.25, 6.06, 20.14], [-3.1, 2.65, 20.01]], "relaxed_positions_A": [[-7.79, 6.23, 7.27], [-6.23, 7.79, 7.6], [-7.79, 6.23, 9.5], [-6.23, 7.79, 10.13], [-7.79, 7.79, 11.21], [-6.23, 9.35, 11.9], [-7.8, 7.78, 13.66], [-6.21, 9.34, 14.38], [-9.36, 7.77, 15.44], [-7.8, 9.35, 16.02], [-9.39, 7.73, 18.03], [-7.83, 9.35, 18.07], [-7.79, 9.35, 7.27], [-9.35, 4.67, 7.6], [-7.79, 9.34, 9.5], [-6.23, 10.9, 10.13], [-7.79, 10.9, 11.21], [-9.35, 6.23, 11.9], [-7.78, 10.92, 13.68], [-9.36, 6.22, 14.4], [-9.35, 10.89, 15.43], [-10.93, 6.21, 16.16], [-9.37, 10.84, 18.21], [-10.95, 6.24, 18.59], [-4.67, 3.12, 7.27], [-3.12, 4.67, 7.6], [-4.67, 3.11, 9.5], [-3.12, 4.67, 10.13], [-4.67, 4.67, 11.21], [-3.12, 6.23, 11.9], [-4.67, 4.68, 13.69], [-3.13, 6.23, 14.4], [-6.21, 4.68, 15.46], [-4.65, 6.24, 16.15], [-6.22, 4.7, 18.13], [-4.63, 6.25, 18.46], [-4.67, 6.23, 7.27], [-3.12, 7.79, 7.6], [-4.67, 6.23, 9.5], [-3.12, 7.79, 10.13], [-4.67, 7.79, 11.21], [-6.23, 3.12, 11.9], [-4.67, 7.78, 13.68], [-6.22, 3.13, 14.39], [-6.22, 7.79, 15.44], [-4.65, 9.34, 16.11], [-6.2, 7.8, 18.06], [-4.66, 9.36, 18.3], [-4.67, 9.35, 7.27], [-6.23, 4.67, 7.6], [-4.67, 9.34, 9.5], [-6.23, 4.67, 10.13], [-7.79, 4.67, 11.21], [-6.23, 6.23, 11.9], [-7.78, 4.68, 13.68], [-6.21, 6.24, 14.4], [-6.22, 10.89, 15.45], [-7.79, 6.22, 16.06], [-6.24, 10.87, 18.06], [-7.8, 6.21, 18.13], [-1.56, 3.12, 7.27], [-0.0, 4.67, 7.6], [-1.56, 3.11, 9.5], [-0.0, 4.67, 10.13], [-1.56, 4.67, 11.21], [-0.0, 6.23, 11.9], [-1.57, 4.67, 13.69], [-0.0, 6.23, 14.4], [-3.13, 4.67, 15.47], [-1.57, 6.24, 16.1], [-3.12, 4.73, 18.02], [-1.5, 6.22, 18.42], [-1.56, 6.23, 7.27], [-3.12, 1.56, 7.6], [-1.56, 6.23, 9.5], [-0.0, 7.79, 10.13], [-1.56, 7.79, 11.21], [-3.12, 3.12, 11.9], [-1.56, 7.79, 13.68], [-3.13, 3.12, 14.4], [-3.11, 7.79, 15.4], [-4.69, 3.11, 16.13], [-3.1, 7.84, 18.64], [-4.66, 3.19, 18.49], [-10.9, 6.23, 7.27], [-9.35, 7.79, 7.6], [-10.9, 6.23, 9.5], [-9.35, 7.79, 10.13], [-10.9, 7.79, 11.21], [-9.35, 9.35, 11.9], [-10.91, 7.78, 13.7], [-9.36, 9.34, 14.37], [0.01, 1.56, 15.45], [-10.9, 9.34, 16.15], [0.02, 1.57, 17.98], [1.49, 3.12, 18.71], [1.56, 3.12, 7.27], [-9.35, 10.9, 7.6], [1.56, 3.11, 9.5], [-9.35, 10.9, 10.13], [1.56, 4.67, 11.21], [-0.0, 0.0, 11.9], [1.55, 4.67, 13.69], [-12.45, 6.23, 14.4], [-0.01, 4.69, 15.43], [1.59, 6.2, 16.13], [0.0, 4.66, 17.92], [1.61, 6.26, 18.47], [1.56, 6.23, 7.27], [-0.0, 1.56, 7.6], [1.56, 6.23, 9.5], [-0.0, 1.56, 10.13], [-1.56, 1.56, 11.21], [-0.0, 3.12, 11.9], [-1.55, 1.56, 13.69], [0.01, 3.11, 14.41], [-0.0, 7.79, 15.41], [-1.56, 3.12, 16.12], [-0.0, 7.74, 17.85], [-1.57, 3.13, 18.45], [-8.12, 9.04, 31.08], [-8.84, 12.02, 30.87], [-7.38, 7.11, 31.02], [-9.86, 10.24, 31.17], [-10.85, 8.52, 30.48], [-6.84, 5.2, 30.36], [-10.18, 6.5, 30.29], [-4.83, 9.65, 30.34], [-5.74, 7.81, 29.93], [-6.49, 10.74, 29.74], [-8.59, 7.21, 29.21], [-9.25, 10.16, 28.94], [-11.31, 6.63, 28.34], [-4.23, 9.52, 28.14], [-7.57, 10.87, 27.93], [-5.29, 7.74, 27.9], [-6.33, 5.92, 27.7], [-6.98, 8.93, 27.37], [-10.34, 10.22, 27.12], [-8.0, 7.11, 27.15], [-9.03, 5.31, 26.89], [-9.71, 8.22, 26.68], [-8.68, 10.96, 26.12], [-4.7, 7.58, 25.89], [-6.78, 4.07, 25.33], [-7.46, 6.99, 25.13], [-10.85, 8.33, 24.88], [-8.51, 5.21, 24.86], [-6.42, 9.62, 24.64], [-10.18, 6.38, 24.35], [-5.75, 7.66, 24.09], [-8.1, 10.8, 24.1], [-9.17, 9.0, 23.87], [2.61, 5.68, 23.59], [0.52, 2.32, 23.09], [-7.91, 4.99, 22.85], [-6.87, 7.77, 22.35], [-7.58, 10.74, 22.11], [-6.24, 5.75, 21.82], [-8.64, 8.89, 21.93], [-9.77, 7.1, 21.58], [-10.23, 10.1, 21.19], [-9.08, 5.14, 21.02], [-11.35, 8.24, 21.08], [0.06, 0.27, 20.47], [-5.28, 9.42, 20.47], [-7.52, 6.06, 20.21], [-7.82, 8.8, 20.06], [-3.45, 2.81, 31.08], [-4.17, 5.79, 30.87], [0.4, 7.11, 31.02], [-5.19, 4.01, 31.17], [-3.06, 8.52, 30.48], [0.94, 5.2, 30.36], [-2.39, 6.5, 30.29], [-0.15, 3.42, 30.34], [-1.07, 1.58, 29.93], [-1.82, 4.51, 29.74], [-0.8, 7.21, 29.21], [-4.58, 3.93, 28.94], [-3.52, 6.63, 28.34], [0.44, 3.29, 28.14], [-2.9, 4.64, 27.93], [-0.62, 1.51, 27.9], [1.46, 5.92, 27.7], [-2.31, 2.7, 27.37], [-5.67, 3.99, 27.12], [-0.21, 7.11, 27.15], [-1.24, 5.31, 26.89], [-1.93, 8.22, 26.68], [-4.0, 4.73, 26.12], [-0.03, 1.35, 25.89], [1.0, 4.09, 25.35], [0.34, 7.01, 25.12], [-3.07, 8.33, 24.85], [-0.71, 5.22, 24.85], [-1.76, 3.41, 24.65], [-2.4, 6.38, 24.35], [-1.08, 1.45, 24.08], [-3.44, 4.57, 24.1], [-4.5, 2.77, 23.86], [-5.18, 5.68, 23.6], [-4.15, 8.46, 23.0], [-0.08, 5.04, 22.85], [-2.17, 1.57, 22.3], [-2.9, 4.54, 22.1], [1.6, 5.84, 21.75], [-3.96, 2.68, 21.91], [-1.94, 7.11, 21.6], [-5.63, 3.77, 21.21], [-1.25, 5.12, 21.1], [-3.53, 8.19, 20.79], [-4.61, 6.41, 20.68], [-0.42, 3.25, 20.4], [0.21, 6.12, 20.18], [-3.14, 2.75, 20.03]], "largest_force_eV_per_A": 0.034}, "run_times": ["structure search with the learned potential PET-MAD and D3 (216 atoms): 305 s on 16 vCPUs (AMD EPYC).", "r²SCAN+rVV10 relaxation of a slab in our DFT code, 7 runs (96 to 216 atoms): 132 to 1,843 s each on 16 vCPUs (Intel Xeon).", "r²SCAN+rVV10 single point of a slab in our DFT code, 3 runs (216 atoms): 199 to 296 s each on 60 vCPUs (Intel Xeon).", "r²SCAN+rVV10 single point of a slab in our DFT code, 4 runs (96 to 120 atoms): 123 to 281 s each on 16 vCPUs (Intel Xeon)."]}